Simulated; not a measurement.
{"formula": "MoS2", "space_group": "P6_3/mmc", "property": "point defect", "of": {"defect": "Zr on Mo's site"}, "method": {"name": "HSE06 supercell at one k-point, with the atoms relaxed from where r²SCAN+rVV10 left them after a search in PBEsol, and corrected for its size, with r²SCAN+rVV10's changes of energy in a larger supercell of 114 atoms", "program": "VASP 6.6.1, with our DFT code for the band gap and the permittivities, and pydefect 0.10.1 for the correction", "known_error": "Twelve levels of V to Ni in five semiconductors, none an oxide or halide, lay 0.2 eV too near the valence band on average and up to 0.75; those tests had no larger supercell, no relaxation in the hybrid and no 4d or 5d guest. This method failed a later check on impurities of many sorts, though it would have passed without the cases in Ge. It missed 11 of 52 measured levels, and we allowed at most a fifth. With each missed one put at a band edge, it was off by 17% of the gap on average, and a guess of mid-gap by 24%. That leaves out 54 more, which it hadn't settled or hadn't been run for. Of the 33 in hosts other than Ge it missed 2, and was off by 9%, against that guess's 24%."}, "notes": ["Charges from +2 to −2 were calculated, in a supercell of 54 atoms whose images lie 9.5 Å apart. There, at one mean-value k-point, away from Γ, VASP relaxed 20 defect structures with PBEsol, and then, with r²SCAN+rVV10, the best at each charge that the defect held. A relaxation stops, often at its first step in the second functional, once it is predicted to gain under 4 meV more in the first or 8 meV in the second, and that gain is counted. One that runs out of steps may have up to 50 meV left. The size correction (after Kumagai and Oba) uses a static permittivity of 5.8 to 14.8 by axis.", "Where Zr has a partly filled d or f shell, its levels are less sure, since its starting structures and spins come from semilocal functionals, and a hybrid too can misplace such a shell.", "Each charge's spin was chosen at a k-point that splits degenerate levels, and in PBEsol unless another came close there, so a higher one may be the true one. An electron that might trap itself beside it wasn't sought. Only the nearest neighbours are listed, so longer bonds may be left out."], "caution": "The crystal's structure or ground state is in some doubt; see the notes after the results.", "values": {"host_band_gap_eV": 1.45, "stable_charges": [0, -1, -2], "transition_levels": [{"charges": "0/-1", "above_valence_band_eV": 0.26, "below_conduction_band_eV": 1.2}, {"charges": "-1/-2", "above_valence_band_eV": 0.79, "below_conduction_band_eV": 0.67}], "capture_of_a_carrier": {"charge_before": -2, "captures": "hole", "zero_phonon_line_eV": 0.79, "relaxation_energy_eV": 0.02, "mean_phonon_energy_meV": null, "huang_rhys_factor": null, "classical_barrier_to_nonradiative_capture_eV": null, "emission_peak_if_radiative_eV": 0.77, "emission_width_at_300_K_eV": 0.07}}, "structure": {"cell": {"a": 3.173, "c": 12.435}, "sites": [["Mo", "2c", "1/3", "2/3", 0.25], ["S", "4f", "1/3", "2/3", 0.6249]], "relaxed_in": "r²SCAN+rVV10", "starting_structure": "a measured one from the Crystallography Open Database"}, "ground_state": {"method": "r²SCAN+rVV10", "program": "our DFT code", "energy_above_hull_meV_per_atom": 0, "magnetic_order": "none"}, "notes_on_the_results": {"notes": ["VASP then relaxed the perfect cell and four of the defect's structures in HSE06, on the same lattice but without dispersion forces. The perfect cell's atoms moved by up to 0.02 Å, which gained 0.19 eV, and the defect's structures were given the same moves beforehand. The valence-band top is the perfect cell's highest level, moved by r²SCAN's step from its k-point to the true top. The gap of 1.45 eV is HSE06's by our DFT code on r²SCAN's structure, less the 0.02 eV by which relaxing narrowed it at the cell's k-point.", "With r²SCAN+rVV10, VASP also relaxed the states that are stable or nearly so in a larger supercell, of 114 atoms whose images lie 13.8 Å apart, and corrected them likewise. That changed their energies by −0.16 eV at 0, −0.16 eV at −1 and −0.19 eV at −2. HSE06 wasn't run in that cell, and its energies at those charges are given the same changes.", "As the Fermi level rises through the gap, the defect's charge goes from 0 to −1, then −2. (0/−1) lies 0.26 eV above the valence-band top and 1.20 eV below the conduction-band bottom. (−1/−2) lies 0.79 eV above the valence-band top and 0.67 eV below the conduction-band bottom. No positive state was found to be stable in the gap (though the crossing (+1/0) lies only 0.47 eV inside the valence band).", "Counting from the valence-band top, the study from r²SCAN+rVV10's energies, in HSE06's gap of 1.47 eV on r²SCAN's structure, has (0/−1) at 0.35 eV; (−1/−2) at 0.77 eV.", "At a charge of 0, it has 6 S at 2.49 Å, where Mo had 6 S at 2.39 Å. At a charge of −1, with one unpaired electron and 80% of the atoms' spin on six Mo and one Zr, it has 6 S at 2.49 Å, where Mo had 6 S at 2.39 Å. At a charge of −2, it has 6 S at 2.49 Å, where Mo had 6 S at 2.39 Å.", "The defect's own relaxation in HSE06 gained 0.00 eV at +1, 0.00 eV at 0, 0.00 eV at −1 and 0.00 eV at −2.", "At a charge of −2 the defect can capture a hole from the valence-band top, which frees 0.79 eV. The atoms then move, by 0.3 amu^½ Å in mass-weighted distance, and give 0.02 eV to phonons, so the emission peaks at 0.77 eV. They relax too little within the cell for the phonons' energy to be told from noise, but by a classical estimate the band is 0.07 eV wide at half its height at 300 K. As it came, that energy is 45 meV, for a Huang–Rhys factor of 0.4, which is only for information. The two states' parabolas cross 9.0 eV up, which is the classical barrier to capture without light. Any error in HSE06's gap passes into these energies. This isn't the light of a transition within Zr's own d or f shells, which wasn't calculated. With so little relaxation the barrier can't be told from noise either. In our one test, HSE06 put the emission of C in GaN 0.6 eV too low.", "The functionals r²SCAN+rVV10 and HSE06 agree that this defect can turn negative (an acceptor level), and that it is stable at a charge of 0, −1 and −2. A level counts here however deep it is, and needn't dope the crystal. Of the levels that can be compared, (0/−1) differs most: r²SCAN+rVV10 and HSE06 put it 24% and 18% of the way up their gaps, and differ by 6% of the gap. These results aren't independent: the hybrid starts from r²SCAN+rVV10's structures and spins and tries no other charge, and r²SCAN+rVV10 takes HSE06's band edges. The defect wasn't calculated in DD-RSH-CAM.", "Across a series of dopants on Mo's site in this crystal, r²SCAN+rVV10, HSE06 and DD-RSH-CAM agree on the trend of the levels that all three give as values. Among 20 dopants, 224 pairs of those levels have the same charges and lie at least 5% of the gap apart in some functional, and all three put 224 of these pairs in the same order. That leaves out any level that one of them doesn't settle, on which they may agree less. On whether a dopant can turn positive, negative, both or neither anywhere in the gap, they agree for 19 of the 20 whose stable charges all three give.", "The remaining notes are on the crystal's structure and ground state.", "At its size, the gap in r²SCAN+rVV10 is typically 20 to 40% too narrow, by our tests, and can be under half the real one."]}, "run_times": {"this_property": ["Our DFT code, r²SCAN single point, 2 runs (6 atoms): 4 s (98 k-points) and 9 s (432 k-points) on 4 vCPUs (Intel Xeon).", "Our DFT code, r²SCAN single point with band energies, 4 runs (6 atoms): from 7 s (98 k-points, bands at 8 k-points) to 11 s (98 k-points, bands at 79 k-points) on 4 vCPUs (Intel Xeon), summing to 34 s.", "Our DFT code, HSE06 single point with band energies (6 atoms, 243 k-points, bands at 4 k-points): 47 s on 16 vCPUs (Intel Xeon).", "Our DFT code, r²SCAN DFPT Γ-point phonons, permittivity and Born charges with their ground state (6 atoms, 243 k-points, further k-points of its own for the field's response): 12 s on 16 vCPUs (Intel Xeon).", "pydefect, finite-size charge corrections, 27 runs: 1 to 4 s each on 4 vCPUs (AMD EPYC), summing to 68 s.", "Its runs, timed or not, include those on the perfect crystal, and the semilocal search for the defect's structures."]}}